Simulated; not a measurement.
{"formula": "SrTb2O4", "space_group": "Pnma", "property": "Bader charges", "method": {"name": "r²SCAN, with Bader's analysis of the density", "program": "our DFT code", "known_error": "In our tests on ten compounds of lanthanides with 4f in the core, our DFT code's charge on the lanthanide was 0.03 to 0.08 e higher than VASP's, and no other element's differed by more."}, "notes": ["A Bader charge is not an oxidation state: in a salt it's usually smaller, and in an alloy it also counts how the atoms share the space.", "Our own script averages the atoms' charges, and gives any maximum of the density on a bond between two like atoms of a non-metal or metalloid to those atoms.", "The remaining notes are on the crystal's structure and ground state.", "Tb is calculated as trivalent, with its 4f electrons held in the core, so their moment and levels are left out. Its PAW file is pslibrary's, regenerated with an added f projector that was set by agreement with VASP.", "Tb's filled 4f level can really lie above the anions' bands, and narrow the gap greatly.", "The gap in r²SCAN is usually too narrow, unless a real 4f level lies inside it."], "structure": {"cell": {"a": 10.082, "b": 3.433, "c": 11.969}, "sites": [["Sr", "4c", 0.2486, 0.25, 0.1494], ["Tb", "4c", 0.0799, 0.25, 0.3885], ["Tb", "4c", 0.0756, 0.25, 0.8885], ["O", "4c", 0.0734, 0.25, 0.5784], ["O", "4c", 0.287, 0.25, 0.8229], ["O", "4c", 0.3722, 0.25, 0.5191], ["O", "4c", 0.4878, 0.25, 0.2837]], "relaxed_in": "r²SCAN", "starting_structure": "a measured one from the Crystallography Open Database"}, "values": {"mean_charges_e": {"Sr": 1.57, "Tb": 2.13, "O": -1.46}, "mean_basin_volumes_Å3": {"Sr": 16.4, "Tb": 13.9, "O": 14.8}}, "ground_state": {"method": "r²SCAN", "program": "our DFT code", "energy_above_hull_meV_per_atom": 0, "magnetic_order_without_4f_moments": "none"}, "run_times": {"this_property": ["Our DFT code, r²SCAN single point with Bader charges (28 atoms, 96 k-points): 19 s on 16 vCPUs (AMD EPYC)."]}}